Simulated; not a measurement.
{"formula": "Ba3CdGe2O8", "space_group": "P-3m1", "property": "effective masses", "method": {"name": "r²SCAN without spin–orbit coupling or phonons, as the bare bands' conductivity masses, averaged over each edge's carriers at 300 K", "program": "The DFT code and BoltzTraP2 26.3.1", "known_error": "In our tests against HSE06 with spin–orbit coupling, r²SCAN's mean masses were 8% off for the electrons of 12 semiconductors and 13% off for the holes of nine, which were mostly too light."}, "notes": ["A carrier's mass is the harmonic mean over directions.", "The distance to the next band is the least at one k-point, among the states within 0.1 eV of the edge.", "Coordinates of k are in the reciprocal axes of the conventional cell.", "The remaining notes are on the crystal's structure and ground state.", "The gap in r²SCAN is typically 20 to 30% too narrow, by our tests."], "structure": {"cell": {"a": 5.855, "c": 7.494}, "sites": [["Ba", "1a", 0, 0, 0], ["Ba", "2d", "1/3", "2/3", 0.3413], ["Cd", "1b", 0, 0, 0.5], ["Ge", "2d", "1/3", "2/3", 0.786], ["O", "2d", "1/3", "2/3", 0.0154], ["O", "6i", 0.1728, 0.8272, 0.6936]], "relaxed_in": "r²SCAN", "starting_structure": "a calculated one from the Materials Project"}, "values": {"electron_mass_mₑ": 0.39, "electron_masses_by_direction_mₑ": {"in the ab plane": 0.37, "along c": 0.44}, "electron_density_of_states_mass_mₑ": 0.38, "effective_density_of_conduction_states_at_300_K_per_cm3": 5.9e+18, "conduction_bottom_at": "Γ", "distance_to_the_next_conduction_band_eV": 1.8, "hole_mass_mₑ": 2.9, "hole_masses_by_direction_mₑ": {"in the ab plane": 3.0, "along c": 2.6}, "hole_density_of_states_mass_mₑ": 12, "effective_density_of_valence_states_at_300_K_per_cm3": 1e+21, "valence_top_at": "near k = (0.34, 0, 0.11)", "distance_to_the_next_valence_band_eV": 0.0}, "ground_state": {"method": "r²SCAN", "program": "dft", "energy_above_hull_meV_per_atom": 10, "magnetic_order": "none"}, "run_times": {"this_property": ["r²SCAN single point with band energies, 2 runs (14 atoms, 48 k-points): 7 s (bands at 1 k-point) and 13 s (bands at 38 k-points) on 4 vCPUs (Intel Xeon).", "r²SCAN single point with band energies, 5 runs (14 atoms, 48 k-points): from 9 s (bands at 77 k-points) to 26 s (bands at 320 k-points) on 16 vCPUs (Intel Xeon), summing to 86 s.", "BoltzTraP2, band interpolation and Boltzmann transport (14 atoms, 11 bands, 561 irreducible k-points): 30 s on 4 vCPUs (Intel Xeon).", "Together these used 26 vCPU-minutes."]}}